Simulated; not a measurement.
{"formula": "Li4MnPtO6", "space_group": "C2", "property": "refractive index and optical absorption", "method": {"name": "r²SCAN+U by independent particles, moved to HSE06's gap, without excitons, local fields, phonons or spin–orbit coupling", "program": "dft", "known_error": "We have no test on magnets, and in our tests on 54 other crystals with direct gaps over 1.2 eV, it missed the refractive index measured below the gap by 3% on average."}, "notes": ["In a magnet one shift for all transitions is crude, and those within an ion's own shell, which colour many such crystals, are missing. If p, d or f levels of Pt form a band edge, spin–orbit coupling mixes them, which can brighten a weak or forbidden transition, though not one that parity forbids, and can shrink the spread between polarisations.", "Spin–orbit coupling, which is left out, narrows the band gap by an estimated 0.07 eV, and may move the onsets by as much.", "The onsets share the error of HSE06's gap. In our tests on 44 magnetic insulators of 3d metals, HSE06 missed the measured gap, mostly an edge of absorption, by 0.7 eV on average, and was usually too wide.", "Coordinates of k are in the reciprocal axes of the conventional cell.", "The remaining notes are on the crystal's structure and ground state.", "In our tests on oxides, the gap in r²SCAN with a U missed measured ones by 0.5 eV on average, and was about as often too wide as too narrow.", "r²SCAN+U can choose the wrong magnetic order, or give one to a crystal that really has none."], "caution": "The crystal's structure or ground state is in some doubt; see the notes after the results.", "structure": {"cell": {"a": 5.043, "b": 8.732, "c": 5.048, "beta": 109.55}, "sites": [["Li", "2a", 0, 0, 0], ["Li", "2a", 0, 0.3239, 0], ["Li", "2a", 0, 0.6565, 0], ["Li", "2b", 0, 0.161, 0.5], ["Mn", "2b", 0, 0.4939, 0.5], ["Pt", "2b", 0, 0.8275, 0.5], ["O", "4c", 0.227, 0.6529, 0.7316], ["O", "4c", 0.237, 0.4899, 0.2725], ["O", "4c", 0.2399, 0.3402, 0.73]], "relaxed_in": "r²SCAN+U (U = 1.7 eV on Mn)", "starting_structure": "a calculated one from the Open Quantum Materials Database"}, "values": {"refractive_index_at_long_wavelengths": 2.25, "electronic_permittivity": 5.05, "refractive_index_at_589_nm": 2.35, "refractive_index_at_589_nm_by_polarisation": {"perpendicular to the ab plane": 2.22, "along b": 2.4, "along a": 2.42}, "birefringence_at_long_wavelengths": 0.172, "birefringence_at_589_nm": 0.203, "abbe_number": 16, "onset_of_direct_absorption_at_1_per_μm_eV": 3.35, "onset_above_band_gap_eV": 0.24, "onset_of_direct_absorption_at_10_per_μm_eV": 3.64, "direct_absorption_at_589_nm_per_μm": 0, "efficiency_of_an_ideal_solar_cell_0.5_μm_thick_by_direct_absorption_percent": 1.9}, "ground_state": {"method": "r²SCAN+U", "program": "dft", "energy_above_hull_meV_per_atom": 5, "magnetic_order": "ferromagnetic", "kind_of_order_is_decided_in_this_method": false}, "notes_on_the_results": {"notes": ["Every transition is moved up by 1.26 eV, which makes the least direct gap 3.31 eV, as in HSE06. The band gap in HSE06 is 3.11 eV, and without phonons nothing is absorbed between the two.", "The transition across r²SCAN+U's least direct gap, at the zone-boundary point k = (0, 1, 0.5), is weak: its Kane energy 2|p|²/m is 0.14 eV, as a mean over polarisations. The first transition at that point whose mean Kane energy is 1 eV or more lies 2.10 eV higher.", "Some polarisation reaches 1 per μm at 3.31 eV, and at 3.47 eV all of them do, a spread of 0.16 eV. The first polarisation lies at 51° from a and the last at 26° from c, 85° apart.", "Up to 10 eV, the mean ε₂, smoothed by 0.1 eV, has peaks of 2.4 at 3.8 eV, 8.0 at 6.4 eV and 8.0 at 7.0 eV.", "Sunlight (AM1.5G) offers 1.3 mA/cm² above the band gap of 3.11 eV, of which a film 500 nm thick on a mirror, with no reflection at its front, absorbs 0.7 by direct transitions. With only the radiative loss of a perfect absorber with that gap, a film's efficiency would be 1.9%.", "The remaining notes are on the crystal's structure and ground state.", "The magnetic order is undecided, since the lowest states are too close to rank with confidence.", "The gap depends on the order: in r²SCAN+U and on the same k-points, another state, with opposed spins and no net moment, has a gap that is 0.27 eV wider."]}, "run_times": {"this_property": ["HSE06 single point with band energies (12 atoms, 4×4×4 k-mesh, bands at 1 k-point, spin-polarised): 32 s on 16 vCPUs (Intel Xeon).", "r²SCAN+U single point with independent-particle optics (12 atoms, 8×8×8 k-mesh, 80 bands, k·p interpolation between the k-points, spin-polarised): 1.7 min on 16 vCPUs (Intel Xeon).", "r²SCAN+U single point with independent-particle optics (12 atoms, 8×8×8 k-mesh, 1 k-point for the optics, 26 empty bands, spin-polarised): 1.9 min on 16 vCPUs (Intel Xeon).", "Together these used 66 vCPU-minutes."]}}